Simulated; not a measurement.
{"formula": "WSi2", "space_group": "P6_222", "property": "point defect", "of": {"defect": "In on Si's site"}, "method": {"name": "r²SCAN supercell at one k-point, searched from several starting structures in PBEsol, corrected for its size, and set against HSE06's band edges", "program": "VASP 6.6.1, with our DFT code for the band edges and the permittivity, and pydefect 0.10.1 for the correction", "known_error": "Twenty-four acceptors' levels were 0.26 eV from measured ones on average, and mostly too deep; formation energies were 0.5 eV off for Schottky and Frenkel pairs, nearly all in halides, and a like calculation of neutral oxygen vacancies was 0.8 eV off."}, "notes": ["Charges from +1 to −1 were calculated, in a supercell of 72 atoms whose images lie 10.3 Å apart. There, at one mean-value k-point, away from Γ, VASP relaxed six defect structures with PBEsol, and then, with r²SCAN, the best at each charge that the defect held. A relaxation stops, often at its first step in the second functional, once it is predicted to gain under 4 meV more in the first or 8 meV in the second, and that gain is counted. One that runs out of steps may have up to 50 meV left. The size correction (after Kumagai and Oba) uses a static permittivity of 48 to 52 by axis.", "Only the nearest neighbours are listed, so longer bonds may be left out.", "The remaining notes are on the crystal's structure and ground state.", "A real form can lie above another if it is made at high pressure or temperature. DFT can also misrank two forms, as r²SCAN puts rutile above anatase, and hcp Co above bcc.", "In an intermetallic compound, boride, carbide or silicide of a transition metal, the gap in r²SCAN can be too wide as well as too narrow."], "values": {"host_band_gap_eV": 0.44, "stable_charges": [0, -1], "transition_levels": [{"charges": "0/-1", "above_valence_band_eV": 0.0, "below_conduction_band_eV": 0.44, "kind": "shallow acceptor"}], "formation_energy_with_fermi_level_at_valence_band_top_eV": {"0": 1.85, "-1": 1.86}, "formation_energy_with_fermi_level_in_mid_gap_eV": 1.64, "growth_for_these_energies": {"favours_the_defect": "most", "chemical_potentials_from_elements_at_0_K_eV": {"In": 0.0, "Si": -0.13}, "in_equilibrium_with": ["elemental In", "solid W₃Si₄ from Alexandria"]}}, "structure": {"cell": {"a": 4.58, "c": 6.609}, "sites": [["W", "3c", 0.5, 0, 0], ["Si", "6i", 0.1636, 0.3272, 0]], "relaxed_in": "r²SCAN", "starting_structure": "a calculated one from the Materials Project"}, "ground_state": {"method": "r²SCAN", "program": "our DFT code", "energy_above_hull_meV_per_atom": 72, "magnetic_order": "none"}, "notes_on_the_results": {"notes": ["Aligned by the mean electrostatic potential, HSE06's valence-band top lies 0.16 eV below r²SCAN's, and its conduction-band bottom 0.13 eV above r²SCAN's, whose gap is 0.15 eV with the supercell's settings. These values leave out spin–orbit coupling, which narrows the ground state's gap by 0.02 eV. Unless it is said below, a deep level stays put while those edges move, so its depth changes by that edge's shift.", "The level (0/−1) is shallow: no deeper state of its hole was found by a search that began in PBEsol, and a hydrogen-like model with a calculated band mass of 0.47 free-electron masses binds it by under 0.01 eV.", "At a charge of −1, it has 9 Si at 2.64 to 3.19 Å and 5 W at 2.67 to 2.76 Å, where Si had 9 Si at 2.56 to 3.21 Å and 5 W at 2.58 to 2.67 Å.", "The remaining notes are on the crystal's structure and ground state.", "The crystal lies 72 meV per atom above another structure of this formula, a measured one (COD 1532195) in space group I4/mmm."]}, "run_times": {"this_property": ["Our DFT code, r²SCAN single point (9 atoms, 100 k-points): 5 s on 4 vCPUs (AMD EPYC).", "Our DFT code, HSE06 single point with band energies (9 atoms, 144 k-points, bands at 3 k-points): 39 s on 16 vCPUs (AMD EPYC).", "Our DFT code, r²SCAN single point with band energies (9 atoms, 245 k-points, bands at 4 k-points): 7 s on 4 vCPUs (AMD EPYC).", "Our DFT code, r²SCAN DFPT Γ-point phonons, permittivity and Born charges with their ground state (9 atoms, 245 k-points, 700-point k-mesh for the density and further k-points of its own for the field's response): 25 s on 16 vCPUs (AMD EPYC).", "pydefect, finite-size charge corrections, 5 runs: 2 s each on 4 vCPUs, summing to 10 s.", "Its runs, timed or not, include those on the perfect crystal, and any on an element, but not those behind its hull of competing phases."]}}